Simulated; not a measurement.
{"formula": "Cs7Cu6F19", "space_group": "P2_1/c", "property": "a calculation that gave no result", "of": {"calculation": "magnetocrystalline anisotropy", "settings": {"functional": "r2SCAN", "self-consistent": false}}, "method": {"name": "magnetocrystalline anisotropy, for the crystal as relaxed in r²SCAN+U (U = 3 eV on Cu)", "program": "dft"}, "notes": ["The remaining notes are on the crystal's structure and ground state.", "In our tests on five chlorides and bromides, the gap in r²SCAN with a U was up to 1.5 eV too narrow. We have tested no fluoride, whose gap may be several eV too narrow.", "r²SCAN+U can choose the wrong magnetic order, or give one to a crystal that really has none."], "structure": {"cell": {"a": 11.533, "b": 6.269, "c": 15.78, "beta": 98.18}, "sites": [["Cs", "2a", 0, 0, 0], ["Cs", "4e", 0.0949, 0.0084, 0.7071], ["Cs", "4e", 0.3407, -0.0042, 0.9346], ["Cs", "4e", 0.4462, 0.009, 0.6534], ["Cu", "4e", 0.1699, 0.0061, 0.4862], ["Cu", "4e", 0.2279, 0.5018, 0.8226], ["Cu", "4e", 0.2717, 0.5061, 0.6549], ["F", "2c", 0, 0, 0.5], ["F", "4e", 0.1222, 0.4998, 0.694], ["F", "4e", 0.1345, 0.1991, 0.3904], ["F", "4e", 0.1402, 0.7209, 0.8644], ["F", "4e", 0.2089, 0.7086, 0.0681], ["F", "4e", 0.2252, 0.2226, 0.0755], ["F", "4e", 0.3135, 0.22, 0.2812], ["F", "4e", 0.3162, 0.7026, 0.754], ["F", "4e", 0.3283, 0.5019, 0.9531], ["F", "4e", 0.4241, 0.5112, 0.6268]], "relaxed_in": "r²SCAN+U (U = 3 eV on Cu)", "starting_structure": "a measured one from the Crystallography Open Database"}, "ground_state": {"method": "r²SCAN+U", "program": "dft", "energy_above_hull_meV_per_atom": 0, "magnetic_order": "antiferromagnetic"}, "notes_on_the_results": {"notes": ["The anisotropy is not settled, since second variation couldn't be solved, and self-consistent runs alone aren't made for an order of so low a symmetry. The finest k-mesh has 8 points, with a smearing of 0.05 eV."]}, "run_times": {"this_calculation": ["r²SCAN single point with force-theorem magnetic anisotropy, stopped by an error (64 atoms, 8 k-points, spin-polarised): 16 min on 16 vCPUs (Intel Xeon).", "r²SCAN single point (64 atoms, 8 k-points, spin-polarised): 2.6 min on 16 vCPUs (Intel Xeon).", "pymatgen, Ewald sums of magnetic dipoles: 1 s on 4 vCPUs (AMD EPYC).", "Together these used 5.0 vCPU-hours."]}}